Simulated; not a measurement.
{"formula": "RbMgAuTe2", "space_group": "Cmme", "property": "relaxed structure and formation energy", "method": {"name": "r²SCAN+rVV10", "program": "our DFT code"}, "notes": ["A learned potential took the relaxation's first steps, and DFT finished it. No distortion of lower symmetry was looked for, except any that an order of spins or orbitals brings, so the crystal may be unstable against one.", "The values with spin–orbit coupling rest on a further run, with no atom moved. All the others leave it out. In our tests on six compounds, our DFT code and VASP differed by 0.01 eV per atom on average in the coupling's effect on the formation energy.", "The hull is built from a list of measured and predicted phases of these elements, in the same method. Most of those were relaxed by a learned potential and then loosely by DFT, which in a few left the potential's cell as it was.", "In our tests the cohesive energies of 22 transition metals missed by 0.4 eV per atom on average, and a compound carries its elements' errors in proportion.", "The formation energy is relative to bcc Rb, hcp Mg, fcc Au and trigonal Te.", "Our list of phases has no other structure of this formula, so none was compared.", "The gap in r²SCAN+rVV10 is typically 20 to 30% too narrow, by our tests.", "With spin–orbit coupling a gap in r²SCAN+rVV10 is usually too narrow, so it needn't be nearer the real one than the gap without."], "values": {"formation_energy_eV_per_atom": -0.847, "energy_above_hull_meV_per_atom": 21, "cohesive_energy_eV_per_atom": 3.14, "band_gap_eV": 2.38, "gap_is_direct": false, "least_direct_gap_eV": 2.51, "density_g_per_cm3": 5.6, "volume_Å3_per_atom": 33.32, "magnetic_order": "none", "formation_energy_with_spin_orbit_eV_per_atom": -0.83, "band_gap_with_spin_orbit_eV": 2.16, "least_direct_gap_with_spin_orbit_eV": 2.33, "dimensions_of_bonding": 3, "is_polar": false, "nearest_neighbours_Å": {"Au–Te": 2.59, "Mg–Te": 2.82, "Rb–Te": 3.8}, "neighbours": {"Rb": "8 Te (2 at 3.80, 2 at 3.87 and 4 at 3.94 Å) [RbTe₈ cube]", "Mg": "4 Te at 2.82 Å [MgTe₄ tetrahedron, angles 101 to 121°]", "Au": "2 Te at 2.59 Å (180° apart) and 2 Au at 3.36 Å", "Te": "1 Au at 2.59 Å, 2 Mg at 2.82 Å and 4 Rb (1 at 3.80, 1 at 3.87 and 2 at 3.94 Å)"}, "shortest_distances_of_other_pairs_Å": {"Mg–Mg": 3.36, "Mg–Au": 3.67}, "lowest_mixture_of_other_formulas": [{"formula": "Rb2Mg3Te4", "space_group": "Ibam", "share_of_atoms": 0.6, "formation_energy_eV_per_atom": -1.181, "structure_is_by_analogy": true}, {"formula": "RbAuTe2", "space_group": "P4/mbm", "share_of_atoms": 0.267, "formation_energy_eV_per_atom": -0.597, "structure_is_from": "Alexandria"}, {"formula": "Au", "share_of_atoms": 0.133}], "energy_above_that_mixture_meV_per_atom": 21}, "structure": {"cell": {"a": 6.714, "b": 15.192, "c": 6.534}, "sites": [["Rb", "4g", 0, 0.25, 0.2798], ["Mg", "4a", 0.25, 0, 0], ["Au", "4d", 0, 0, 0.5], ["Te", "8m", 0, 0.1178, 0.7859]], "relaxed_in": "r²SCAN+rVV10", "before_relaxation": {"source": "a calculated one from the Alexandria database", "space_group": "Cmme", "cell": {"a": 6.953, "b": 15.298, "c": 6.679}, "sites": [["Rb", "4g", 0, 0.25, 0.28], ["Mg", "4a", 0.25, 0, 0], ["Au", "4d", 0, 0, 0.5], ["Te", "8m", 0, 0.1157, 0.7886]]}}, "notes_on_the_results": {"notes": ["Through its 4 Te, Mg shares edges with 2 Mg. That count leaves out Rb and Au.", "No moments survive from a start with parallel spins.", "The band gap is indirect, from the zone-boundary point k = (0, 0, 0.5) to the zone-boundary point k = (0, 1, 0). The least direct gap lies at Γ. Here k is in the reciprocal axes of the conventional cell."], "on_the_method": {"known_error": "On compounds with a large volume per atom in our tests, it missed measured formation enthalpies by 0.06 eV per atom and volumes by 1.7% on average. Its competing phases and elements may have used any of our builds. Put on one zero, their energies agreed within 0.13 meV per atom in nine of ten, but about one magnetic run in fifty ended in another state."}}, "run_times": {"relaxation_and_ground_state": ["The learned potential PET-MAD, first guess at the structure, which DFT may not use (10 atoms): 12 s on 4 vCPUs (AMD EPYC).", "Our DFT code, r²SCAN+rVV10 single point, 3 runs (10 atoms): from 13 s (3×3×3 k-mesh) to 35 s (36 k-points, spin-polarised) on 4 vCPUs (Intel Xeon), summing to 82 s.", "Our DFT code, r²SCAN+rVV10 relaxation (10 atoms, 36 k-points, 5 steps): 27 s on 4 vCPUs (Intel Xeon).", "Our DFT code, r²SCAN+rVV10 single point with band energies (10 atoms, 36 k-points, bands at 51 k-points): 9 s on 16 vCPUs (Intel Xeon).", "Our DFT code, r²SCAN+rVV10 single point with band energies (10 atoms, 36 k-points, bands at 39 k-points): 34 s on 4 vCPUs (Intel Xeon).", "Our DFT code, r²SCAN+rVV10+SOC single point with band energies, 2 runs (10 atoms, 3×3×3 k-mesh): 11 s (bands at 10 k-points) and 23 s (with a search for the band edges over many further k-points) on 16 vCPUs (Intel Xeon).", "Together these used 22 vCPU-minutes."]}}